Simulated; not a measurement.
{"formula": "Li2HgPdF8", "space_group": "Cmmm", "property": "band gap", "method": {"name": "HSE06, without phonons or spin–orbit coupling, but for the values that name the coupling", "program": "our DFT code", "known_error": "We have no test on such crystals, and in our tests on nine compounds of Pd, Pt or Ir without moments, none an oxide, fluoride or chloride, HSE06 missed the measured gap by 0.3 eV on average, either way."}, "notes": ["If this gap lies between the filled and the empty d levels of Pd, excitations within that shell can absorb light far below it.", "HSE06's band edges were sought on its k-mesh, at points where the ground state's bands lie at or near their edges, and where its own levels pointed to a narrower gap. So a place that symmetry doesn't fix is usually taken from those bands, and is only rough.", "The change that spin–orbit coupling makes to the gap is from HSE06 made self-consistent with it.", "Coordinates of k are in the reciprocal axes of the conventional cell."], "values": {"band_gap_eV": 3.21, "gap_type": "indirect", "valence_top_at": "zone-boundary point k = (0.5, 0.5, 0)", "conduction_bottom_at": "zone-boundary point k = (0, 0, 0.5)", "least_direct_gap_eV": 3.35, "least_direct_gap_at": "near k = (0.5, 0, 0)", "band_gap_with_spin_orbit_eV": 3.15, "least_direct_gap_with_spin_orbit_eV": 3.29}, "structure": {"cell": {"a": 6.559, "b": 6.568, "c": 6.912}, "sites": [["Li", "4k", 0, 0, 0.2499], ["Hg", "2b", 0.5, 0, 0], ["Pd", "2c", 0.5, 0, 0.5], ["F", "4g", 0.1851, 0, 0], ["F", "4h", 0.2082, 0, 0.5], ["F", "8n", 0, 0.2975, 0.2998]], "relaxed_in": "r²SCAN", "starting_structure": "a calculated one from the Alexandria database"}, "ground_state": {"method": "r²SCAN", "program": "our DFT code", "energy_above_hull_meV_per_atom": 49, "band_gap_eV": 1.77, "band_gap_with_spin_orbit_eV": 1.71, "magnetic_order": "none"}, "repeats": [{"of": "relaxation and ground state", "report": ["VASP relaxed Li₂HgPdF₈ again in r²SCAN, from our DFT code's structure but with its own starting spins, with VASP's own PAW files and energies of the elements. Our DFT code's values are in brackets.", "It has space group Cmmm, with a = 6.559 Å (6.559 Å), b = 6.583 Å (6.568 Å), c = 6.912 Å (6.912 Å), and no atom shifted by more than 0.003 Å within the cell.", "Formation energy: −2.087 eV per atom (−2.076).", "Volume: 12.44 Å³ per atom (12.41).", "Gap in HSE06: 3.21 eV (3.21).", "Gap in r²SCAN: 1.76 eV (1.77).", "For the gap, VASP ran HSE06 on a coarse k-mesh. Its gap is corrected by the change in our DFT code's from that mesh to the ground state's, which is under 0.01 eV."], "run_times": {"this_calculation": ["The learned potential PET-OMat, finite-difference Hessian to precondition DFT's relaxation (12 atoms): 17 s on 4 vCPUs (Intel Xeon).", "Our DFT code, HSE06 single point with band energies (12 atoms, 32 k-points, bands at 3 k-points): 8 s on 16 vCPUs (Intel Xeon)."]}}], "run_times": {"this_property": ["Our DFT code, HSE06 single point with band energies, 2 runs (12 atoms): 7 s (32 k-points, bands at 1 k-point) and 25 s (64 k-points, bands at 4 k-points) on 16 vCPUs (Intel Xeon).", "Our DFT code, HSE06+SOC single point with band energies (12 atoms, 32 k-points, bands at 1 k-point): 45 s on 16 vCPUs (Intel Xeon).", "Together these used 21 vCPU-minutes."]}}